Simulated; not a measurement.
{"formula": "SrAl2Cl8", "space_group": "I4_1/acd", "property": "effective masses", "method": {"name": "r²SCAN+rVV10 without spin–orbit coupling or phonons, as the bare bands' conductivity masses, averaged over each edge's carriers at 300 K", "program": "The DFT code and BoltzTraP2 26.3.1", "known_error": "We have no test on bands as narrow as its holes', whose masses depend strongly on the functional, and whose real carriers often hop as small polarons, while in our tests the electrons' masses of 12 semiconductors were 8% off HSE06's."}, "notes": ["A carrier's mass is the harmonic mean over directions.", "The distance to the next band is the least at one k-point, among the states within 0.1 eV of the edge.", "A density-of-states mass gives the effective density of states at 300 K, and can lie under the conductivity mass where a band isn't parabolic.", "Spin–orbit coupling splits a degenerate valence top, and can make the holes' density-of-states mass lighter.", "Coordinates of k are in the reciprocal axes of the conventional cell.", "The remaining notes are on the crystal's structure and ground state.", "A real form can lie above another if it is made at high pressure or temperature. DFT can also misrank two forms, as r²SCAN puts rutile above anatase, and hcp Co above bcc.", "The gap of a halide in r²SCAN+rVV10 is typically 25 to 35% too narrow, by our tests."], "values": {"electron_mass_mₑ": 0.46, "electron_masses_by_direction_mₑ": {"in the ab plane": 0.47, "along c": 0.45}, "electron_density_of_states_mass_mₑ": 0.45, "effective_density_of_conduction_states_at_300_K_per_cm3": 7.7e+18, "conduction_bottom_at": "Γ", "distance_to_the_next_conduction_band_eV": 0.58, "hole_mass_mₑ": 18, "hole_masses_by_direction_mₑ": {"in the ab plane": 18, "along c": 18}, "hole_density_of_states_mass_mₑ": 16, "effective_density_of_valence_states_at_300_K_per_cm3": 1.5e+21, "valence_top_at": "zone-boundary point k = (0, 0, 1)", "distance_to_the_next_valence_band_eV": 0.0}, "structure": {"origin_choice": 2, "cell": {"a": 11.23, "c": 20.576}, "sites": [["Sr", "8b", 0, 0.25, 0.125], ["Al", "16e", 0.0346, 0, 0.25], ["Cl", "32g", 0.0708, 0.0064, 0.8365], ["Cl", "32g", 0.0931, 0.1085, 0.0124]], "relaxed_in": "r²SCAN+rVV10", "starting_structure": "a calculated one from the Materials Project"}, "ground_state": {"method": "r²SCAN+rVV10", "program": "dft", "energy_above_hull_meV_per_atom": 11, "magnetic_order": "none"}, "notes_on_the_results": {"notes": ["Two bands meet at the valence top, to within 5 meV.", "The remaining notes are on the crystal's structure and ground state.", "The crystal lies 11 meV per atom above another structure of this formula, one from the Materials Project in space group P2/c."]}, "run_times": {"this_property": ["r²SCAN+rVV10 single point with band energies, 6 runs (44 atoms, 2×2×2 k-mesh): from 10 s (bands at 1 k-point) to 2.9 min (bands at 320 k-points) on 16 vCPUs (AMD EPYC), summing to 8.4 min.", "BoltzTraP2, band interpolation and Boltzmann transport (44 atoms, 25 bands, 134 irreducible k-points): 6 s on 4 vCPUs (AMD EPYC).", "Together these used 2.2 vCPU-hours."]}}